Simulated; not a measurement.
{"formula": "TiW2", "space_group": "P-3m1", "property": "electric field gradients and quadrupole couplings", "method": {"name": "r²SCAN", "program": "dft", "known_error": "In our tests on 74 crystals, none a known magnet or with a U, 83 quadrupole couplings lay typically 10% from the measured ones, but small ones can be far off, and in four salts with nearly degenerate d orbitals Fe's Mössbauer splittings were mostly 1.6 to 3 times too large."}, "notes": ["The gradients are for atoms at rest. Vzz is the tensor's principal value of largest size. A coupling is the size of eQVzz/h, for the isotope's tabulated quadrupole moment Q (Stone, IAEA, INDC(NDS)-0833, 2021).", "Spin–orbit coupling is left out, which can move the gradients at and beside W. In our tests it moved some heavy elements' by next to nothing, and Bi's in Bi₂Se₃ by over half.", "We haven't compared a gradient at W with measurement, so the known error doesn't cover it.", "The gradients are those of the magnetic state, whose order, uneven filling of the orbitals or slight distortion can give a site a gradient or an asymmetry that the structure's symmetry forbids. Where it makes a site's atoms differ, the largest is given. An NQR line leaves out the hyperfine field of that order, which would split it."], "caution": "Some of these results are doubtful; see the notes after them.", "values": {"sites": {"Ti": {"Vzz_1e21_V_per_m2": 1.32, "asymmetry": 0.04, "Vzz_axis": "along c (towards a neighbouring Ti)", "isotope": "49Ti", "quadrupole_coupling_size_MHz": 7.91, "highest_NQR_line_MHz": 1.69}, "W": {"Vzz_1e21_V_per_m2": -2.26, "asymmetry": 0.25}}}, "structure": {"cell": {"a": 4.487, "c": 2.74}, "sites": [["Ti", "1a", 0, 0, 0], ["W", "2d", "1/3", "2/3", 0.3521]], "relaxed_in": "r²SCAN", "starting_structure": "a guess, made by putting other elements into another crystal's structure, and relaxing or resizing it with learned potentials"}, "ground_state": {"method": "r²SCAN", "program": "dft", "energy_above_hull_meV_per_atom": 9, "magnetic_order": "antiferromagnetic", "kind_of_order_is_decided_in_this_method": false}, "notes_on_the_results": {"notes": ["At W, a coarser mesh of k-points may change the gradient by up to a quarter, or by 0.04 × 10²¹ V/m² where it is small.", "The remaining notes are on the crystal's structure and ground state.", "The magnetic order is undecided, since the lowest states are too close to rank with confidence. DFT often gives a metal weak moments that the real one lacks, so this one's may not be real."]}, "run_times": {"this_property": ["r²SCAN single point with electric field gradients, 2 runs (6 atoms, spin-polarised): 35 s (1,792 k-points) and 50 s (4,032 k-points) on 16 vCPUs (AMD EPYC)."]}}